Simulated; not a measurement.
{"material": "amorphous SiO₂/largely crystalline HfO₂ with an oxide layer of 50% Ga and 50% Po", "family": "dipole layers between amorphous silica and largely crystalline hafnia", "design": {"dopant": "Ga", "codopant": "Po", "share": 50}, "added_cations_1e14_per_cm2": {"Ga": 3.63, "Po": 3.63}, "method": "Learned potentials made this structure. NEP89 quenched the two films, and PET-MAD relaxed them, and then, with every mass set to 25 u, melted the middle of the stack at 5000 K, held it at 3200 K for 4.5 ps, cooled it to 1400 K in 9 ps and then to 100 K, and relaxed it. r²SCAN at 500 eV (PAW, Γ point, dipole correction) then relaxed it for up to 12 steps, towards 0.12 eV/Å. Atoms tagged 0 stayed where the potentials put them, and those tagged 2 moved as one body. The undoped stacks' and crystalline oxides' values were calculated beforehand in the DFT code, with the same PAW files. A threshold shift is the vacuum step of a blank, which is the same stack with a layer of HfO₂, less this stack's.", "check_against_measurements": "This method missed its check: for six elements, differences between mean shifts were 0.32 V off, where 0.25 was allowed and predicting no change gives 0.44. That supports a large change's direction, and not its size. The other quantities are unchecked. No measured shift was compared for Ga. No measured shift was compared for Po.", "limits": "There is no silicon channel, gate metal or fixed charge, and the layer was put at the interface by hand. The potentials have no explicit long-range electrostatics. PET-MAD's energies favour large dipoles more than r²SCAN's do, so it probably exaggerates differences between layers. The slab's free faces can set its gap. The melt's height is fixed by an assumed volume for each oxide, which the added thickness mostly repeats.", "note": "This is one small glass. Its step scatters from glass to glass by 0.6 to 1.2 V, depending on the layer, so only the mean of many is a prediction. A state's shares are as the DFT code divides it among the atoms, and another division would give other shares.", "zero_of_the_shifts": "The blank only adds HfO₂ to HfO₂, which should shift nothing, yet its vacuum step lies 0.26 ± 0.05 V from that of the stack with no layer, for an unknown cause. So the zero of these shifts is unsure by about that much, and those from the blank were mostly more negative than the measured ones.", "threshold_shift_of_all_cells_V": {"mean": -0.516, "standard_error": 0.066, "cells": 127, "mean_from_the_stack_with_no_layer": -0.252}, "r2SCAN": {"vacuum_step_hafnia_less_silica_eV": -1.109, "slab_gap_eV": 3.765, "highest_filled_state_shares": {"O": 0.95, "Si": 0.0, "Hf": 0.04, "Ga": 0.0, "Po": 0.0}, "lowest_empty_state_shares": {"O": 0.48, "Si": 0.01, "Hf": 0.11, "Ga": 0.02, "Po": 0.39}, "threshold_shift_V": -0.721, "largest_force_left_eV_per_angstrom": 0.083, "dopants": {"Ga": {"effective_coordination_number": 3.98, "oxygen_bond_angstrom": 1.868, "share_of_its_oxygens_on_Si": 0.47, "share_of_its_oxygens_on_Hf": 0.6}, "Po": {"effective_coordination_number": 4.26, "oxygen_bond_angstrom": 2.139, "share_of_its_oxygens_on_Si": 0.22, "share_of_its_oxygens_on_Hf": 0.78}}, "Si_O_Si_bridges": 39, "oxygens_on_one_Si": 18, "O_O_bonds": 0}, "structure_from_the_learned_potentials": {"cell_angstrom": [10.5, 10.5, 29.0], "elements": "O O Si O O Si O O O O Si Si O Si O O Si Si Si O Si O O O Si Si O O O O Si Si O O O O Si O O O O O Si O Si Si O Si O O O O Si O O O O O O O O Si O Si Si Si O O Si O O O O O Hf O O O O O O Hf Hf Hf Hf O Hf Hf O O O O O O O Hf O Hf O O O O O O Hf O Hf Hf O O Hf O Hf O O O O O Hf Hf Hf O O Hf O O O Hf O O O Hf Hf O O Hf O O O O Hf Hf O O O O O Ga O O O Po O Po Ga O Ga Po O O O O Po O O Ga", "tags": "1001110011011110011100101001010001101000000101000011000101100111111101012112212121111221111122222121122112221122212211111111222211122122121122221111111111111111111111", "positions_angstrom": [[1.113, 6.594, 12.838], [4.109, 6.675, 7.394], [1.584, 4.051, 7.917], [9.218, 8.139, 11.709], [7.147, 5.05, 11.103], [1.652, 2.976, 10.649], [2.352, 7.379, 5.64], [8.678, 5.124, 7.534], [0.284, 2.378, 11.32], [8.803, 3.62, 9.622], [1.629, 8.667, 6.361], [8.479, 4.164, 11.112], [9.516, 3.887, 15.542], [1.59, 8.934, 9.561], [8.542, 4.478, 17.957], [1.655, 8.47, 7.987], [7.398, 9.168, 8.45], [6.245, 3.367, 16.726], [9.306, 9.462, 10.823], [2.413, 1.83, 9.82], [3.836, 0.393, 6.219], [2.869, 3.189, 7.449], [4.425, 6.672, 15.655], [0.127, 3.354, 7.753], [5.098, 7.979, 12.124], [7.943, 5.652, 6.17], [7.91, 9.407, 5.35], [0.107, 9.577, 9.847], [6.96, 10.434, 7.53], [1.808, 7.868, 10.76], [5.672, 6.67, 7.813], [6.789, 10.482, 5.909], [5.194, 10.15, 5.669], [2.861, 9.894, 9.758], [6.702, 4.703, 15.948], [5.534, 3.272, 6.575], [2.061, 7.838, 12.389], [0.074, 8.82, 5.873], [6.182, 8.06, 8.509], [6.534, 6.389, 6.482], [7.602, 4.289, 5.298], [2.514, 9.981, 5.967], [3.943, 3.288, 6.219], [4.948, 1.194, 10.081], [9.007, 8.393, 6.076], [5.642, 7.548, 16.24], [3.984, 0.674, 7.824], [2.973, 6.073, 6.388], [8.116, 2.613, 7.2], [3.692, 1.853, 5.465], [2.479, 3.44, 11.968], [1.582, 4.198, 9.569], [9.042, 3.619, 8.048], [3.614, 4.779, 5.565], [7.008, 1.477, 5.264], [5.334, 6.924, 10.895], [8.846, 6.849, 5.523], [6.357, 7.928, 13.108], [3.634, 7.579, 12.717], [8.65, 8.45, 7.674], [5.913, 5.393, 8.782], [3.56, 0.784, 9.376], [9.734, 1.863, 13.827], [9.561, 1.787, 12.228], [4.07, 3.636, 12.256], [5.744, 5.438, 10.424], [1.606, 9.194, 13.186], [4.69, 4.312, 10.917], [7.038, 2.917, 6.034], [7.918, 9.589, 9.918], [1.665, 5.462, 7.139], [4.731, 2.185, 12.662], [0.51, 5.905, 23.729], [8.251, 2.746, 11.916], [0.053, 4.053, 18.77], [8.15, 7.646, 21.72], [5.429, 0.651, 21.915], [0.362, 5.78, 17.624], [8.194, 2.394, 23.675], [4.439, 9.369, 20.049], [0.504, 2.405, 23.734], [2.059, 6.842, 17.043], [9.952, 7.284, 19.102], [8.438, 5.718, 16.189], [7.579, 3.983, 19.627], [0.502, 9.408, 23.736], [6.902, 4.146, 23.302], [5.982, 7.476, 19.732], [9.636, 9.102, 19.983], [4.414, 6.047, 20.059], [4.841, 0.674, 17.67], [3.323, 5.216, 17.525], [8.15, 4.144, 21.717], [8.194, 9.391, 23.681], [5.429, 4.151, 21.912], [1.652, 7.656, 23.306], [0.179, 0.653, 21.918], [3.79, 4.732, 15.455], [2.9, 7.662, 21.72], [10.496, 2.426, 17.4], [5.768, 7.433, 17.841], [8.15, 0.643, 21.722], [5.429, 7.654, 21.914], [5.611, 9.147, 15.789], [9.254, 1.762, 15.786], [0.177, 7.656, 21.92], [4.314, 2.401, 22.201], [6.9, 7.646, 23.305], [6.94, 9.723, 19.441], [8.989, 0.034, 17.217], [1.65, 0.656, 23.31], [8.199, 5.89, 23.675], [9.565, 2.4, 22.204], [1.671, 0.226, 18.532], [5.753, 2.399, 23.729], [2.945, 9.407, 23.68], [7.106, 5.947, 19.849], [8.949, 7.522, 17.376], [3.82, 4.262, 19.268], [2.603, 9.155, 19.15], [5.028, 0.631, 15.686], [4.354, 2.406, 20.066], [3.146, 0.237, 15.387], [5.396, 0.737, 19.513], [2.901, 4.154, 21.716], [2.95, 5.906, 23.67], [2.948, 2.409, 23.678], [9.567, 5.9, 22.203], [4.951, 9.534, 11.61], [0.641, 0.683, 15.684], [1.947, 3.565, 19.033], [9.563, 9.403, 22.207], [6.899, 0.646, 23.307], [4.828, 2.888, 15.981], [5.757, 5.899, 23.726], [4.317, 5.902, 22.198], [1.39, 7.585, 19.028], [0.179, 4.15, 21.918], [9.8, 5.613, 20.083], [3.228, 8.427, 17.516], [1.655, 4.153, 23.304], [4.313, 9.403, 22.205], [5.752, 9.399, 23.733], [2.9, 0.66, 21.723], [9.206, 0.283, 11.768], [7.012, 1.924, 19.501], [1.961, 5.844, 15.256], [9.778, 6.709, 12.613], [9.542, 6.202, 14.475], [8.691, 9.608, 14.806], [0.834, 8.471, 16.08], [0.615, 4.548, 14.296], [7.276, 2.122, 16.416], [1.921, 1.67, 17.003], [1.621, 9.723, 14.906], [6.181, 0.298, 13.983], [9.508, 8.945, 16.282], [5.983, 0.781, 11.821], [5.801, 3.83, 18.269], [9.4, 2.862, 19.982], [4.192, 4.571, 13.546], [2.077, 3.378, 15.4], [8.658, 0.387, 19.277], [7.112, 7.209, 15.58], [9.6, 5.038, 11.853], [7.019, 9.029, 14.386]]}, "structure_after_r2SCAN": {"cell_angstrom": [10.5, 10.5, 29.0], "elements": "O O Si O O Si O O O O Si Si O Si O O Si Si Si O Si O O O Si Si O O O O Si Si O O O O Si O O O O O Si O Si Si O Si O O O O Si O O O O O O O O Si O Si Si Si O O Si O O O O O Hf O O O O O O Hf Hf Hf Hf O Hf Hf O O O O O O O Hf O Hf O O O O O O Hf O Hf Hf O O Hf O Hf O O O O O Hf Hf Hf O O Hf O O O Hf O O O Hf Hf O O Hf O O O O Hf Hf O O O O O Ga O O O Po O Po Ga O Ga Po O O O O Po O O Ga", "tags": "1001110011011110011100101001010001101000000101000011000101100111111101012112212121111221111122222121122112221122212211111111222211122122121122221111111111111111111111", "positions_angstrom": [[1.275, 6.479, 12.715], [4.109, 6.675, 7.394], [1.584, 4.051, 7.917], [9.29, 8.055, 11.672], [7.193, 4.97, 11.116], [1.786, 2.958, 10.642], [2.352, 7.379, 5.64], [8.678, 5.124, 7.534], [0.412, 2.315, 11.244], [8.807, 3.558, 9.618], [1.629, 8.667, 6.361], [8.542, 4.109, 11.113], [9.917, 3.753, 15.406], [1.666, 8.898, 9.552], [9.007, 4.249, 17.791], [1.655, 8.47, 7.987], [7.398, 9.168, 8.45], [6.611, 3.116, 16.561], [9.368, 9.388, 10.8], [2.643, 1.86, 9.87], [3.836, 0.393, 6.219], [2.869, 3.189, 7.449], [4.682, 6.514, 15.56], [0.127, 3.354, 7.753], [5.208, 7.855, 12.098], [7.943, 5.652, 6.17], [7.91, 9.407, 5.35], [0.182, 9.512, 9.865], [6.96, 10.434, 7.53], [1.964, 7.759, 10.661], [5.672, 6.67, 7.813], [6.789, 10.482, 5.909], [5.194, 10.15, 5.669], [2.902, 9.888, 9.784], [7.015, 4.466, 15.783], [5.534, 3.272, 6.575], [2.209, 7.738, 12.285], [0.074, 8.82, 5.873], [6.182, 8.06, 8.509], [6.534, 6.389, 6.482], [7.602, 4.289, 5.298], [2.514, 9.981, 5.967], [3.943, 3.288, 6.219], [5.143, 1.004, 9.994], [9.007, 8.393, 6.076], [5.972, 7.332, 16.098], [3.984, 0.674, 7.824], [2.973, 6.073, 6.388], [8.116, 2.613, 7.2], [3.692, 1.853, 5.465], [2.612, 3.408, 11.984], [1.637, 4.174, 9.572], [9.042, 3.619, 8.048], [3.614, 4.779, 5.565], [7.008, 1.477, 5.264], [5.324, 6.78, 10.882], [8.846, 6.849, 5.523], [6.511, 7.746, 13.01], [3.75, 7.497, 12.732], [8.65, 8.45, 7.674], [5.913, 5.393, 8.782], [3.683, 0.731, 9.39], [10.002, 1.72, 13.726], [9.7, 1.718, 12.156], [4.249, 3.449, 12.175], [5.793, 5.321, 10.404], [1.716, 9.105, 13.019], [4.81, 4.09, 10.794], [7.038, 2.917, 6.034], [7.955, 9.543, 9.923], [1.665, 5.462, 7.139], [4.832, 1.961, 12.553], [1.042, 5.636, 23.516], [8.387, 2.691, 11.938], [0.549, 3.846, 18.596], [8.682, 7.378, 21.507], [5.962, 0.382, 21.702], [0.909, 5.585, 17.5], [8.727, 2.126, 23.462], [4.934, 9.114, 19.844], [1.037, 2.137, 23.521], [2.586, 6.7, 16.85], [10.475, 7.04, 18.887], [8.751, 5.496, 16.039], [8.054, 3.706, 19.446], [1.035, 9.139, 23.522], [7.434, 3.877, 23.089], [6.497, 7.215, 19.552], [10.164, 8.874, 19.767], [4.934, 5.757, 19.869], [5.226, 0.444, 17.519], [3.767, 4.978, 17.378], [8.682, 3.875, 21.504], [8.727, 9.123, 23.468], [5.962, 3.882, 21.699], [2.184, 7.388, 23.093], [0.712, 0.384, 21.705], [4.156, 4.492, 15.325], [3.432, 7.394, 21.506], [10.941, 2.247, 17.237], [6.178, 7.161, 17.678], [8.682, 0.374, 21.509], [5.962, 7.385, 21.701], [5.986, 8.929, 15.667], [9.667, 1.641, 15.678], [0.71, 7.387, 21.706], [4.846, 2.133, 21.988], [7.433, 7.378, 23.092], [7.453, 9.445, 19.23], [9.398, -0.182, 16.988], [2.182, 0.387, 23.096], [8.732, 5.622, 23.462], [10.098, 2.132, 21.991], [2.087, 0.06, 18.313], [6.286, 2.13, 23.516], [3.478, 9.139, 23.467], [7.627, 5.692, 19.639], [9.367, 7.261, 17.208], [4.292, 3.988, 19.098], [3.082, 9.014, 18.95], [5.379, 0.389, 15.524], [4.87, 2.131, 19.872], [3.524, 0.007, 15.176], [5.917, 0.462, 19.32], [3.433, 3.885, 21.503], [3.483, 5.637, 23.457], [3.48, 2.14, 23.465], [10.1, 5.631, 21.99], [5.079, 9.419, 11.616], [1.032, 0.556, 15.496], [2.43, 3.239, 18.783], [10.096, 9.134, 21.994], [7.431, 0.377, 23.094], [5.181, 2.634, 15.845], [6.289, 5.631, 23.513], [4.85, 5.634, 21.985], [1.91, 7.429, 18.823], [0.712, 3.882, 21.705], [10.332, 5.383, 19.891], [3.706, 8.323, 17.311], [2.187, 3.885, 23.091], [4.845, 9.134, 21.992], [6.284, 9.13, 23.52], [3.433, 0.391, 21.51], [9.26, 0.236, 11.702], [7.534, 1.64, 19.249], [2.346, 5.7, 15.072], [9.931, 6.64, 12.564], [9.855, 6.06, 14.39], [9.073, 9.181, 14.556], [1.244, 8.289, 15.932], [0.977, 4.475, 14.147], [7.675, 1.914, 16.261], [2.34, 1.495, 16.829], [1.942, 9.584, 14.738], [6.546, 0.106, 13.85], [9.888, 8.688, 16.083], [6.16, 0.624, 11.731], [6.236, 3.574, 18.114], [9.899, 2.601, 19.772], [4.557, 4.414, 13.412], [2.46, 3.237, 15.215], [9.17, 0.127, 19.068], [7.411, 6.948, 15.402], [9.691, 4.987, 11.794], [7.347, 8.784, 14.231]]}, "run_times": ["melt and quench of 2 cells with the learned potential PET-MAD, 64 runs (166 atoms): 2,006 to 6,921 s each on 4 vCPUs (AMD EPYC, Intel Xeon).", "r²SCAN relaxation, 128 runs (166 atoms): 451 to 1,874 s each on 16 vCPUs (AMD EPYC, Intel Xeon).", "HSE06 single point, 4 runs (166 atoms): 658 to 1,834 s each on 16 vCPUs (AMD EPYC, Intel Xeon)."]}